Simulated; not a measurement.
{"formula": "Y4CTe2S", "space_group": "P2/m", "property": "plasma frequency and Fermi velocity", "method": {"name": "r²SCAN", "program": "The DFT code and BoltzTraP2 26.3.1", "known_error": "In our tests on 28 metals, its plasma frequencies missed the measured ones by 13% in the median and were mostly too high, most of all in the magnets Fe and FeSn, at 1.7 and 2.6 times the measured."}, "notes": ["BoltzTraP2 interpolated the bands from 790 irreducible k-points. The sums over the Fermi surface are at 300 K, without spin–orbit coupling. The plasma frequency is Drude's, unscreened. All electrons are taken to have one mean free path λ, which isn't calculated. Correlations that make electrons heavier are left out."], "values": {"plasma_frequency_eV": 2.65, "rms_fermi_velocity_1e5_m_per_s": 4.33, "resistivity_times_mean_free_path_1e-16_ohm_m2": 32.7, "lowest_plasma_frequency_eV": 1.71, "highest_plasma_frequency_eV": 3.13, "resistivity_times_mean_free_path_along_best_axis_1e-16_ohm_m2": 24.1, "resistivity_times_mean_free_path_along_worst_axis_1e-16_ohm_m2": 70.1}, "structure": {"cell": {"a": 6.931, "b": 3.955, "c": 7.316, "beta": 108.14}, "sites": [["Y", "2m", 0.2401, 0, 0.802], ["Y", "2n", 0.2089, 0.5, 0.194], ["C", "1a", 0, 0, 0], ["Te", "1f", 0, 0.5, 0.5], ["Te", "1g", 0.5, 0, 0.5], ["S", "1e", 0.5, 0.5, 0]], "relaxed_in": "r²SCAN", "starting_structure": "a calculated one from the Alexandria database"}, "ground_state": {"method": "r²SCAN", "program": "dft", "energy_above_hull_meV_per_atom": 15, "magnetic_order": "none"}, "notes_on_the_results": {"notes": ["The plasma frequency is 3.13 eV at 4° from a, 2.89 along b and 1.71 at 4° from the normal to the ab plane, with a root mean square of 2.65. On their own k-mesh, these sums have 0.34 states per eV and atom at the Fermi level.", "The resistivity times λ is 24.1 × 10⁻¹⁶ Ω m² at 5° from a, 27.9 along b and 70.1 at 5° from the normal to the ab plane, with a harmonic mean of 32.7."]}, "run_times": {"this_property": ["r²SCAN single point with band energies, 5 runs (8 atoms, 240 k-points): from 10 s (bands at 315 k-points) to 23 s (bands at 320 k-points) on 16 vCPUs (AMD EPYC), summing to 78 s.", "BoltzTraP2, band interpolation and Boltzmann transport, 3 runs (8 atoms, 2 bands): from 2 s (113 irreducible k-points) to 4 s (790 irreducible k-points) on 4 vCPUs (AMD EPYC), summing to 9 s.", "Together these used 21 vCPU-minutes."]}}